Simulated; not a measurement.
{"formula": "Co3Ni2Pt2", "space_group": "C2/m", "property": "magnetic moments under pressure", "method": {"name": "r²SCAN, from cells of slightly less and more volume with the shape and atoms relaxed, at 0 K", "program": "dft", "known_error": "In our tests of r²SCAN on three strongly magnetic metals, the net moment's fall with pressure was within 12% of the measured one in two of them, but three times too small in YFe₂, and in 29 crystals whose d ln m/d ln V was 1 or more, another meta-GGA found no magnetic order in half, and typically differed by a factor of two in the rest."}, "notes": ["The values leave out spin–orbit coupling.", "The remaining notes are on the crystal's structure and ground state.", "r²SCAN puts the magnetic metals Cr, Fe and Co too low in energy beside many of their compounds, so one that has been made can seem unstable, most of all where that element is among its competing phases.", "r²SCAN can give a metal moments that are too large, or that the real one lacks, and can choose the wrong order."], "structure": {"cell": {"a": 8.149, "b": 3.624, "c": 5.823, "beta": 97.54}, "sites": [["Co", "2a", 0, 0, 0], ["Co", "4i", 0.2846, 0, 0.8641], ["Ni", "4i", 0.1477, 0, 0.4254], ["Pt", "4i", 0.4287, 0, 0.2802]], "relaxed_in": "r²SCAN", "starting_structure": "a calculated one from the Alexandria database"}, "values": {"log_moment_slope_with_log_volume": 0.52, "hydrostatic_bulk_modulus_GPa": 219}, "ground_state": {"method": "r²SCAN", "program": "dft", "energy_above_hull_meV_per_atom": 36, "magnetic_order": "ferromagnetic"}, "notes_on_the_results": {"notes": ["With 2% less and more volume (steps of 0.02 in ln V), and the shape and atoms relaxed, in the same magnetic order, the pressure changes by +4.62 and −4.15 GPa, which is a bulk modulus of 219 GPa. Each 1% of volume changes a by 0.31%, b by 0.35% and c by 0.33%, and the angles too.", "The integral of the spin density's size, which is 1.34 μB per atom, changes by −1.06% when squeezed and by +1.00% when stretched, so d ln m/d ln V is 0.52. The net moment changes by −0.078 and +0.075 μB per formula unit."]}, "run_times": {"this_property": ["r²SCAN relaxation in a fixed cell, 9 runs (7 atoms, 980 k-points, spin-polarised): from 22 s (2 steps) to 44 s (4 steps) on 16 vCPUs (AMD EPYC), summing to 4.5 min."]}}